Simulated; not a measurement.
{"formula": "LiTl3Np2S6", "space_group": "C2/m", "property": "relaxed structure and formation energy", "method": {"name": "r²SCAN+rVV10", "program": "dft", "known_error": "On compounds of Pa to Cm in our tests, with or without rVV10, it missed over 50 measured formation enthalpies by 0.07 to 0.08 eV per atom and 147 volumes by 2.2% on average."}, "notes": ["A learned potential took the relaxation's first steps, and DFT finished it. No distortion of lower symmetry was looked for, except any that an order of spins or orbitals brings, so the crystal may be unstable against one.", "In our tests the cohesive energies of Th to Cm missed by up to 1 eV per atom.", "Without spin–orbit coupling, which lowers free atoms of Tl, Pb, Bi and Po, the cohesive energy is too high.", "A label such as Tl1 counts that element's sites, in the structure's order.", "The formation energy is relative to bcc Li, hcp Tl, α-Np and orthorhombic S₈.", "A partly filled 5f shell has several states in r²SCAN, and a calculation can end in one that is up to 0.1 eV per atom above the lowest, with another gap and another ranking of the magnetic orders.", "The moments on neptunium are the spins alone, without the orbital moment, which opposes the spin and is usually as large or larger. The real moments on neptunium, and their order, may be quite different, or they may vanish.", "Neptunium has no stable isotope, so this crystal is radioactive.", "r²SCAN+rVV10 can choose the wrong magnetic order, or give one to a crystal that really has none."], "structure": {"cell": {"a": 6.879, "b": 11.953, "c": 7.752, "beta": 106.9}, "sites": [["Li", "2a", 0, 0, 0], ["Tl", "2d", 0, 0.5, 0.5], ["Tl", "4h", 0, 0.1602, 0.5], ["Np", "4g", 0, 0.333, 0], ["S", "4i", 0.2781, 0, 0.8077], ["S", "8j", 0.2409, 0.1741, 0.2028]], "relaxed_in": "r²SCAN+rVV10", "before_relaxation": {"source": "a calculated one from the Alexandria database", "space_group": "C2/m", "cell": {"a": 6.901, "b": 11.976, "c": 7.799, "beta": 106.88}, "sites": [["Li", "2a", 0, 0, 0], ["Tl", "2d", 0, 0.5, 0.5], ["Tl", "4h", 0, 0.1612, 0.5], ["Np", "4g", 0, 0.333, 0], ["S", "4i", 0.2822, 0, 0.8109], ["S", "8j", 0.2399, 0.1748, 0.1973]]}}, "values": {"formation_energy_eV_per_atom": -1.306, "cohesive_energy_eV_per_atom": 4.39, "band_gap_eV": 0.97, "gap_is_direct": false, "least_direct_gap_eV": 1.04, "density_g_per_cm3": 7.0, "volume_Å3_per_atom": 25.41, "magnetic_order": "antiferromagnetic", "kind_of_order_is_decided_in_this_method": true, "net_moment_μB_per_formula_unit": 0.0, "dimensions_of_bonding": 3, "is_polar": false, "nearest_neighbours_Å": {"Np–S": 2.69, "Li–S": 2.75, "Tl–S": 3.17}, "neighbours": {"Li": "6 S (2 at 2.75 and 4 at 2.83 Å) [LiS₆ octahedron, angles 85 to 95°]", "Tl1": "6 S (2 at 3.18 and 4 at 3.23 Å) [TlS₆ octahedron, angles 76 to 104°]", "Tl2": "6 S (2 at 3.17, 2 at 3.21 and 2 at 3.22 Å) [TlS₆ octahedron, angles 75 to 107°]", "Np": "6 S (2 at 2.69 and 4 at 2.70 Å) [NpS₆ octahedron, angles 84 to 94°]", "S1": "2 Np at 2.69 Å, 1 Li at 2.75 Å and 3 Tl (1 at 3.18 and 2 at 3.22 Å)", "S2": "2 Np at 2.70 Å, 1 Li at 2.83 Å and 3 Tl (1 at 3.17, 1 at 3.21 and 1 at 3.23 Å)"}, "shortest_distances_of_other_pairs_Å": {"Tl–Tl": 3.83, "Np–Np": 3.97, "Li–Np": 3.98}}, "notes_on_the_results": {"notes": ["Through its 6 S, Li shares edges with 6 Tl and 6 Np, and corners with 6 Tl. Through its 6 S, each Tl shares edges with 2 Li, 6 Tl and 4 Np, and corners with 2 Li and 4 Np. Through its 6 S, Np shares edges with 3 Li, 6 Tl and 3 Np, and corners with 6 Tl.", "No energy above the hull was calculated in this method.", "Its gap is called direct or indirect in the zone of the magnetic cell, which is twice as large as the crystal's primitive cell and folds its bands. r²SCAN puts the filled 5f levels of neptunium too high and the empty ones too low, so the real gap may be much wider than r²SCAN's. The calculation leaves out spin–orbit coupling, which may narrow or close its gap. In our tests on 202 insulators with thallium, it took 0.15 eV off the gap in the median, and up to 1.0.", "The f electrons can settle in several states here, and a plain start needn't reach the lowest. So after a first relaxation and search of the magnetic orders, the DFT code searched for it, on coarse settings and with no symmetry imposed. The r²SCAN+rVV10 structure and order were then found again, starting from that search's orbitals. A lower state may still exist, as in a larger cell. Each search of the orbitals was also tried with a negligible U, of 10⁻⁶ eV, which can change where it ends. The crystal isn't compared with competing phases, since their orbitals weren't searched in that way. The ground state wasn't run with spin–orbit coupling, since such a run can't be started from chosen orbitals here."]}, "run_times": {"relaxation_and_ground_state": ["The learned potential PET-OMat, first guess at the structure, which DFT may not use (12 atoms): 8 s on 4 vCPUs (Intel Xeon).", "r²SCAN+rVV10 single point, 2 runs (12 atoms, spin-polarised): 98 s (40 k-points) and 2.6 min (80 k-points) on 4 vCPUs (Intel Xeon).", "r²SCAN+rVV10 single point, 16 runs (spin-polarised): from 15 s (12 atoms, 160 k-points, light settings) to 7.5 min (24 atoms, 90 k-points, light settings) on 16 vCPUs, summing to 33 min.", "r²SCAN+rVV10 single point, 20 runs: from 19 s (12 atoms, 80 k-points, spin-polarised, light settings) to 5.8 min (12 atoms, 63 k-points, spin-polarised) on 8 vCPUs (Intel Xeon), summing to 40 min.", "r²SCAN+rVV10 relaxation, 9 runs (spin-polarised): from 2.0 min (12 atoms, 294 k-points, 2 steps) to 5.9 min (24 atoms, 16 k-points, 7 steps) on 16 vCPUs, summing to 33 min.", "r²SCAN+rVV10 relaxation, 2 runs (24 atoms, spin-polarised): 8.0 min (30 k-points, 8 steps) and 8.9 min (64 k-points, 5 steps) on 32 vCPUs (Intel Xeon).", "r²SCAN+rVV10 relaxation (12 atoms, 63 k-points, spin-polarised, 7 steps): 2.0 min on 8 vCPUs (Intel Xeon).", "r²SCAN+rVV10 search for the lowest filling of the orbitals, 6 runs (spin-polarised, light settings): from 28 s (12 atoms, 12 k-points) to 3.5 min (24 atoms, 9 k-points) on 8 vCPUs (Intel Xeon), summing to 8.4 min.", "r²SCAN+rVV10 single point with band energies, 2 runs (24 atoms, 80 k-points, spin-polarised): 1.8 min (bands at 78 k-points) and 3.4 min (bands at 86 k-points) on 16 vCPUs (Intel Xeon).", "r²SCAN+rVV10 single point with band energies (24 atoms, 80 k-points, bands at 17 k-points, spin-polarised): 8.4 min on 4 vCPUs (Intel Xeon).", "Together these used 36 vCPU-hours."]}}